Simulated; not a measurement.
{"property": "formation energy and charge levels of a defect in a 2D semiconductor or insulator", "host": "monolayer WSi₂N₄ (MoSi₂N₄ type (α₁))", "formula": "WSi2N4", "defect": "Te on an outer site of N", "symbol": "Te_N", "series": ["Atoms on an outer site of N, in monolayer WSi₂N₄, with what is put in changing", "Monolayers with Te on the site of an anion, with the host changing"], "method": "Plane-wave PAW DFT in our DFT code, on a free-standing monolayer that repeats only in its plane, with no symmetry and no vibrations. r²SCAN+rVV10 made 59 rough relaxations in a cell of 112 sites at one k-point, from different sites, remade bonds, random moves and net spins, and from the lowest neutral shapes among 120 relaxations in a learned potential. The search had no starts from the learned potential PET-MAD. In 3,051 other cases its starts gave a neutral form over 0.1 eV (4% of a typical gap) below the other first starts' in 1.0%, and such a form of another defect in 2.4%. That test covered only neutral states. r²SCAN+rVV10 relaxed the lowest few at each charge in the main cell of 252 sites at Γ, and HSE06, which has no dispersion here, relaxed the lowest few of those, and each charge's shape at the next. r²SCAN+rVV10 also tried HSE06's lowest. rev-vdW-DF2 relaxed only r²SCAN+rVV10's lowest, or failing that HSE06's. Each of these three functionals has its own lattice, which is held. Forces were brought under 0.025 eV/Å. The charges from −2 to +2 were tried. The screened hybrid is a single point on HSE06's structure. It is r²SCAN with a share of exact exchange that follows the sheet's calculated screening, from 11% at short range to 100% at long range. Spin–orbit coupling is only in the values that name it, which are single points with any moment along the normal. Each listed charge's lowest state in the main cell was tested by our DFT code's search for lower electronic states. A charged cell is corrected to a lone defect by our own form of the dielectric-slab correction (after Komsa and others, Phys. Rev. X 4, 031044), with r²SCAN+rVV10's static polarisabilities and the far atoms' potentials.", "lab_check_and_known_error": "This kind missed its lab check for levels, sites and ionisation energies, and passed it for the type of doping. The levels were measured by tunnelling in Mo and W dichalcogenides on substrates, while these sheets are free, and are themselves uncertain by 0.1 to 0.35 eV. With spin–orbit shifts added, HSE06's one-electron levels missed 21 measured depths by 0.30 eV on average (14% of the gap, against a mark of 10%), mostly by being shallower, and ordered 87% of clearly different pairs rightly. Its charge transition levels missed 12 by 0.29 eV (15%), the screened hybrid's by 0.27 (14%), and both ordered only 55% rightly. HSE06 had the measured type of doping in 24 of 26 cases, and the site, shape or spin in 10 of 14, some of them measured on thicker crystals, and two hosts' ionisation energies missed by 3% on average. Before doubtful measurements were set aside those were 25 of 29, 10 of 15 and, for three hosts, 6%. No formation energy was checked against a measurement. In r²SCAN+rVV10, and mostly in Mo and W dichalcogenides, a cell about twice as large moved formation energies and levels by 0.02 eV on average (under 1% of the mean energy or gap), though a shallow carrier's can move by 0.2. In that functional VASP repeated 49 formation energies to 0.02 eV on average (0.7% of their mean size), and 99 levels to under 0.01 eV (0.3% of the gap). In 59 cases from across this kind, a search with three times the starts found an HSE06 state that was over 0.1 eV lower (4% of a typical gap) at 10 of 195 charges, by up to 0.85 eV, though at none in a Mo or W dichalcogenide.", "definitions": "A defect counts as named while its guests stay near their sites and no other atom leaves its own by most of a bond. Other defects of the same atoms, such as swaps, weren't searched in full. Charge transition levels are thermodynamic, between the lowest shapes and spins found at each charge, and include the weakly screened energy of charging a sheet in vacuum. Of the band gaps, only the screened hybrid's and G₀W₀'s have that energy too, so a level just beyond another method's edge (a negative depth) can be inside a free sheet's gap. The screened hybrid's depths can be a few tenths of an eV too large, as its gap is mostly wider than G₀W₀'s and lacks spin–orbit coupling. A substrate or a dielectric would narrow the gap, and make donors and acceptors shallower. A carrier spreads over the cell if its mean weight on the outer half of the atoms is over 60% of that on all. A charge that is only such a carrier isn't counted, and a method that doesn't hold a charge has no value for its levels. A defect that is positive at mid-gap acts as a donor, and one that is negative as an acceptor, while a neutral one may still be a deep trap. There two charges are given where a level lies within 0.1 eV, and a neutral defect's spread carrier counts as given up. The screening length is 2π times the in-plane polarisability. One-electron levels are Kohn–Sham eigenvalues above that method's valence band, aligned by the far atoms with no charge correction. They're among the ten bands on either side of the last filled one, less those that spread over the cell. Without spin or spin–orbit coupling each holds two electrons. HSE06's solid reservoirs have r²SCAN+rVV10's cells, which are scaled to its own minimum unless they hold layers, chains or molecules. In a limit that is rich in one of the host's elements, the monolayer sets the other's, and no further compound is considered. A method in which the monolayer is unstable against its elements has no such limits. Heights count from the bent sheet, and nearest atoms are in Å from the defect's middle, with z along the normal. Moments are Hirshfeld's. A small v is a vacancy.", "notes": ["Te_N(-2) fits the model of its charge poorly, so its correction is less sure.", "At the charge +2, r²SCAN+rVV10 didn't hold a further hole at the defect.", "In the screened hybrid the charge -2 is stable over less than 0.15 eV, which is within the method's error."], "host_values": {"lattice_constants_Å": {"HSE06": [2.889], "r²SCAN+rVV10": [2.892], "rev-vdW-DF2": [2.907]}, "bonds_in_HSE06_Å": {"Si–N": [1.73, 1.74], "W–N": [2.08]}, "band_gap_eV": {"HSE06": 2.64, "screened hybrid": 3.26, "r²SCAN+rVV10": 2.24, "rev-vdW-DF2": 2.08, "r²SCAN+rVV10 with spin–orbit coupling": 2.23, "G₀W₀ from r²SCAN, on HSE06's structure": 3.07}, "valence_band_from_the_vacuum_eV": {"HSE06": -5.48, "screened hybrid": -5.79, "r²SCAN+rVV10": -5.22, "rev-vdW-DF2": -5.35, "r²SCAN+rVV10 with spin–orbit coupling": -5.22}, "static_screening_length_in_r²SCAN+rVV10_Å": 46.8, "formation_energy_eV_per_formula_unit": {"HSE06": -7.08, "r²SCAN+rVV10": -7.95, "rev-vdW-DF2": -7.24}}, "formation_energy_when_neutral_eV": {"from solid Te (P3_121) and N₂ gas": {"HSE06": 5.27, "r²SCAN+rVV10": 5.45, "rev-vdW-DF2": 5.08}}, "charge_with_the_Fermi_level_at_mid_gap": {"HSE06": "+1 or 0", "screened hybrid": "+1 or 0", "r²SCAN+rVV10": "0", "rev-vdW-DF2": "0 or -1"}, "charges_stable_within_the_gap": {"HSE06": [1, 0, -1], "screened hybrid": [1, 0, -1, -2]}, "charge_transition_levels": [{"transition": "(+1/0)", "from_the_vacuum_eV": {"HSE06": -4.16, "screened hybrid": -4.18, "r²SCAN+rVV10": -4.25, "rev-vdW-DF2": -4.48, "r²SCAN+rVV10 with spin–orbit coupling": -4.27}, "above_the_valence_band_eV": {"HSE06": 1.32, "screened hybrid": 1.61, "r²SCAN+rVV10": 0.96, "rev-vdW-DF2": 0.87, "r²SCAN+rVV10 with spin–orbit coupling": 0.95}, "below_the_conduction_band_eV": {"HSE06": 1.32, "screened hybrid": 1.65, "r²SCAN+rVV10": 1.28, "rev-vdW-DF2": 1.21, "r²SCAN+rVV10 with spin–orbit coupling": 1.28}}, {"transition": "(0/-1)", "from_the_vacuum_eV": {"HSE06": -3.92, "screened hybrid": -3.84, "r²SCAN+rVV10": -3.91, "rev-vdW-DF2": -4.25, "r²SCAN+rVV10 with spin–orbit coupling": -3.93}, "above_the_valence_band_eV": {"HSE06": 1.56, "screened hybrid": 1.95, "r²SCAN+rVV10": 1.31, "rev-vdW-DF2": 1.09, "r²SCAN+rVV10 with spin–orbit coupling": 1.28}, "below_the_conduction_band_eV": {"HSE06": 1.08, "screened hybrid": 1.31, "r²SCAN+rVV10": 0.94, "rev-vdW-DF2": 0.99, "r²SCAN+rVV10 with spin–orbit coupling": 0.94}}, {"transition": "(-1/-2)", "from_the_vacuum_eV": {"HSE06": -2.55, "screened hybrid": -2.6, "r²SCAN+rVV10": -2.64, "rev-vdW-DF2": -2.8, "r²SCAN+rVV10 with spin–orbit coupling": -2.63}, "above_the_valence_band_eV": {"HSE06": 2.93, "screened hybrid": 3.19, "r²SCAN+rVV10": 2.58, "rev-vdW-DF2": 2.55, "r²SCAN+rVV10 with spin–orbit coupling": 2.59}, "below_the_conduction_band_eV": {"HSE06": -0.29, "screened hybrid": 0.07, "r²SCAN+rVV10": -0.33, "rev-vdW-DF2": -0.47, "r²SCAN+rVV10 with spin–orbit coupling": -0.36}}], "agreement_of_the_methods": "HSE06, r²SCAN+rVV10 and rev-vdW-DF2 agree on the sign of the formation energy from the elements, and span 0.37 eV, or 7% of the largest. HSE06, screened hybrid, r²SCAN+rVV10 and rev-vdW-DF2 agree on its charge at mid-gap, though a level lies close to there. From the vacuum, the 4 functionals' (+1/0) levels span 0.32 eV, or 12% of HSE06's gap. From the vacuum, the 4 functionals' (0/-1) levels span 0.41 eV, or 16% of HSE06's gap. From the vacuum, the 4 functionals' (-1/-2) levels span 0.25 eV, or 9% of HSE06's gap.", "states": [{"charge": 1, "method": "HSE06", "net_spin_μB": 0, "structure": "One Te lies 1.19 Å outwards from a site of N, with 3 Si at 2.50 Å.", "Bader_charges_e": ["Te -0.83"], "one_electron_levels_in_the_gap_eV": {"HSE06": [], "r²SCAN+rVV10 with spin–orbit coupling": ["2.04 (×2): empty"]}, "charge_correction_eV": 1.23, "nearest_atoms": ["Te 0.00 0.00 4.69", "Si 0.00 -1.86 3.01", "Si 1.61 0.93 3.01", "Si -1.61 0.93 3.01", "N -1.42 0.82 1.31", "N 0.00 -1.64 1.31", "N 1.42 0.82 1.31", "N -1.49 -2.58 3.48", "N 1.50 -2.58 3.48", "N 2.98 -0.01 3.48", "N 1.48 2.58 3.48", "N -1.48 2.58 3.48", "N -2.98 -0.01 3.48"]}, {"charge": 0, "method": "HSE06", "net_spin_μB": 1, "structure": "One Te lies 1.53 Å outwards and 0.14 Å sideways from a site of N, with 3 Si at 2.55 and 2.65 (×2) Å.", "largest_moments_μB": ["Te 0.38", "Si 0.16", "Si 0.16"], "Bader_charges_e": ["Te -0.48"], "one_electron_levels_in_the_gap_eV": {"HSE06": ["0.55: up, filled, 33% on Si, 33% on Te, 22% on N, 12% on W", "2.32: up, empty, 40% on Si, 25% on Te, 24% on N, 11% on W", "2.51: up, empty, 42% on Si, 25% on Te, 24% on N, 10% on W", "1.97: down, empty, 34% on Te, 33% on Si, 20% on N, 13% on W", "2.51: down, empty, 40% on Si, 24% on N, 23% on Te, 12% on W"], "r²SCAN+rVV10 with spin–orbit coupling": ["0.49: filled", "1.50: empty", "1.79: empty", "1.97: empty", "2.01: empty", "2.17: empty"]}, "nearest_atoms": ["Te -0.06 0.03 5.03", "Si 0.13 -1.70 3.03", "Si 1.53 0.74 3.03", "Si -1.49 0.86 3.09", "N -1.34 0.77 1.35", "N 0.07 -1.70 1.28", "N 1.51 0.79 1.28", "N 1.51 2.47 3.45", "N -1.38 -2.54 3.45", "N 3.02 -0.05 3.49", "N 1.55 -2.59 3.49", "N -2.92 -0.04 3.48", "N -1.43 2.55 3.48"]}, {"charge": -1, "method": "HSE06", "net_spin_μB": 0, "structure": "One Te lies 1.80 Å outwards and 0.26 Å sideways from a site of N, with 3 Si at 2.57 and 2.83 (×2) Å. Of the host's atoms, these have drawn together: Si–Si from 2.89 to 2.54 Å.", "Bader_charges_e": ["Te -0.59"], "one_electron_levels_in_the_gap_eV": {"HSE06": ["0.53: filled, 43% on Te, 28% on Si, 19% on N, 11% on W", "2.30: empty, 44% on Si, 24% on N, 23% on Te, 9% on W"], "r²SCAN+rVV10 with spin–orbit coupling": ["0.50 (×2): filled", "1.68 (×2): empty", "1.79 (×2): empty"]}, "charge_correction_eV": 1.21, "nearest_atoms": ["Te -0.11 0.06 5.30", "Si 0.22 -1.59 3.03", "Si 1.49 0.61 3.03", "Si -1.37 0.79 3.18", "N -1.28 0.74 1.37", "N 0.13 -1.75 1.25", "N 1.58 0.76 1.25", "N 1.54 2.39 3.45", "N -1.30 -2.53 3.44", "N 1.60 -2.60 3.49", "N 3.05 -0.09 3.49", "N -1.37 2.51 3.49", "N -2.86 -0.07 3.49"]}, {"charge": -2, "method": "HSE06", "net_spin_μB": 1, "structure": "One Te lies 1.96 Å outwards from a site of N, with 3 Si at 2.72 and 2.83 (×2) Å. Of the host's atoms, these have drawn together: Si–Si from 2.89 to 2.50 Å and Si–Si from 2.89 to 2.51 Å.", "largest_moments_μB": ["Te 0.34", "Si 0.15", "Si 0.12", "Si 0.12"], "Bader_charges_e": ["Te -0.73"], "one_electron_levels_in_the_gap_eV": {"HSE06": ["0.53: up, filled, 43% on Te, 25% on Si, 20% on N, 13% on W", "1.17: up, filled, 42% on Si, 33% on Te, 21% on N", "0.73: down, filled, 45% on Te, 27% on Si, 18% on N, 11% on W", "2.53: down, empty, 43% on Si, 28% on Te, 22% on N, 7% on W"], "r²SCAN+rVV10 with spin–orbit coupling": ["0.52: filled", "0.66: filled", "1.13: filled", "2.09: empty"]}, "charge_correction_eV": 4.98, "nearest_atoms": ["Te 0.01 0.00 5.46", "Si -1.21 0.69 3.13", "Si -0.11 -1.55 3.10", "Si 1.29 0.87 3.10", "N -1.43 0.82 1.29", "N 1.44 0.85 1.28", "N -0.01 -1.68 1.28", "N 1.41 -2.49 3.46", "N 2.86 0.02 3.46", "N -1.44 2.50 3.49", "N -2.89 -0.01 3.49", "N 1.47 2.59 3.50", "N -1.51 -2.57 3.50"]}], "lowest_neutral_shapes_of_the_search": [{"method": "r²SCAN+rVV10, roughly, in the small cell", "above_the_lowest_eV": 0.0, "net_spin_μB": 1, "structure": "One Te lies 1.56 Å outwards and 0.13 Å sideways from a site of N, with 3 Si at 2.56 and 2.67 (×2) Å."}, {"method": "r²SCAN+rVV10, roughly, in the small cell", "above_the_lowest_eV": 0.88, "net_spin_μB": 1, "structure": "One Te lies 1.17 Å outwards and 0.05 Å sideways from a site of N, with 3 Si at 2.47 (×2) and 2.64 Å. Of the host's atoms, these have drawn together: Si–Si from 2.89 to 2.50 Å and Si–Si from 2.89 to 2.51 Å."}, {"method": "r²SCAN+rVV10, roughly, in the small cell", "above_the_lowest_eV": 1.9, "net_spin_μB": 1, "structure": "One Si lies 1.42 Å outwards and 0.54 Å sideways from a site of Si, with 2 N at 1.73 Å and 1 Te at 2.49 Å. From it, that site's other neighbours are 1 N at 3.24 Å. One Te lies 1.42 Å outwards and 0.22 Å sideways from a site of N, with 3 Si at 2.49 and 2.56 (×2) Å. Those two sites are 1.74 Å apart."}], "run_times": ["r²SCAN+rVV10 single point in our DFT code (112 atoms): 21 s on 4 vCPUs (AMD EPYC).", "r²SCAN+rVV10 rough relaxations of the search, up to eight in turn, in our DFT code, 14 runs (112 atoms): 95 to 7,483 s each on 4 vCPUs (AMD EPYC 9755).", "relaxations with a learned potential, and not DFT (112 atoms): 9 s on one shared H100.", "r²SCAN+rVV10 single point in our DFT code, 6 runs (252 atoms): 49 to 541 s each on 16 vCPUs (AMD EPYC, AMD EPYC 9755).", "r²SCAN+rVV10 relaxation in our DFT code, 5 runs (252 atoms): 221 to 558 s each on 16 vCPUs (AMD EPYC 9755).", "HSE06 single point in our DFT code (252 atoms): 15 s on one H200.", "HSE06 relaxation in our DFT code, 11 runs (252 atoms): 14 to 131 s each on one H100.", "HSE06 search for a lower electronic state in our DFT code, 4 runs (252 atoms): 51 to 83 s each on one H100.", "r²SCAN+rVV10 search for a lower electronic state in our DFT code, 4 runs (252 atoms): 546 to 1,059 s each on 16 vCPUs (AMD EPYC 9755).", "screened hybrid single point in our DFT code (252 atoms): 31 s on one H200.", "screened hybrid single point with a search for a lower electronic state in our DFT code, 4 runs (252 atoms): 69 to 154 s each on one H100.", "rev-vdW-DF2 single point in our DFT code (252 atoms): 57 s on 16 vCPUs (AMD EPYC).", "rev-vdW-DF2 relaxation with a search for a lower electronic state in our DFT code, 4 runs (252 atoms): 168 to 644 s each on 16 vCPUs (AMD EPYC 9755).", "r²SCAN+rVV10 spin–orbit single point in our DFT code (252 atoms): 18 s on one H200.", "r²SCAN+rVV10 spin–orbit single point with a search for a lower electronic state in our DFT code, 4 runs (252 atoms): 28 to 48 s each on one H100."]}